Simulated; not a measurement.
{"formula": "BaTiV2O8", "space_group": "P-3m1", "property": "surface energy and band edges", "of": {"face": "(1 0 -1 1)", "termination": "half a plane of BaO2, with O at 1.47 Å beneath it as cut"}, "method": {"name": "r²SCAN on a slab", "program": "dft"}, "notes": ["The cut leaves half of one plane on each side, and a face that ends in a whole plane can have very different values.", "The cut breaks 12.7 Ba–O (2.82 to 3.19 Å) and 4.2 Ti–O (1.94 Å) bonds per nm², for the two new faces together.", "The slab is bare and stoichiometric. A learned potential (PET-OMat) chose its cut and starting positions, from which r²SCAN relaxed it, with its middle held.", "The remaining notes are on the crystal's structure and ground state.", "In our tests on thirteen oxides of pentavalent V, the gap in r²SCAN was from 13% narrower than the measured one to 30% wider, and more often wider."], "caution": "Some of these results are doubtful; see the notes after them.", "values": {"surface_energy_J_per_m2": null, "ionisation_energy_eV": null, "electron_affinity_eV": null}, "structure": {"cell": {"a": 5.505, "c": 7.115}, "sites": [["Ba", "1a", 0, 0, 0], ["Ti", "1b", 0, 0, 0.5], ["V", "2d", "1/3", "2/3", 0.2603], ["O", "2d", "1/3", "2/3", 0.029], ["O", "6i", 0.1607, 0.8393, 0.3331]], "relaxed_in": "r²SCAN", "starting_structure": "a calculated one, made by putting other elements into a structure from the Materials Project or the Crystallography Open Database and relaxing it with the learned potential PET-OMat", "slab": {"atoms": 120, "thickness_A": 19.8, "surface_cell": {"a": 9.0, "b": 11.01, "gamma": 107.8}}}, "ground_state": {"method": "r²SCAN", "program": "dft", "energy_above_hull_meV_per_atom": 0, "magnetic_order": "none"}, "notes_on_the_results": {"notes": ["More than 3.5 Å below the face, neighbouring atoms move 0.5 Å against each other as the slab relaxes, so it may no longer be a piece of this crystal. So its figures are unreliable, and none is given as a value."], "on_the_method": {"known_error": "None applies, since it gives no value."}}, "run_times": {"this_property": ["The learned potential PET-OMat, first guess at the structure, which DFT may not use (12 atoms): 10 s on 4 vCPUs (Intel Xeon).", "The learned potential PET-OMat, screening and relaxations of candidate slabs, 3 runs (at most 128 atoms): from 3.9 min (1 face) to 15 min (12 faces) on 16 vCPUs (AMD EPYC), summing to 23 min.", "r²SCAN relaxation in a fixed cell, 6 runs (cell with vacuum): from 31 s (48 atoms, 6 k-points, 7 steps) to 2.2 min (120 atoms, 4 k-points, 14 steps) on 16 vCPUs (AMD EPYC), summing to 5.5 min.", "r²SCAN single point, 8 runs (cell with vacuum): from 14 s (48 atoms, 6 k-points) to 61 s (120 atoms, 6 k-points) on 16 vCPUs (AMD EPYC), summing to 3.8 min.", "r²SCAN single point, 3 runs: from 9 s (12 atoms, 72 k-points) to 19 s (24 atoms, 48 k-points) on 4 vCPUs (AMD EPYC), summing to 45 s.", "r²SCAN single point with band energies, 3 runs (cell with vacuum): from 58 s (72 atoms, 12 k-points, bands at 18 k-points) to 2.3 min (120 atoms, 6 k-points, bands at 17 k-points) on 16 vCPUs (AMD EPYC), summing to 4.4 min.", "r²SCAN single point with band energies, 2 runs (12 atoms, bands at 1 k-point): 6 s (36 k-points) and 7 s (4×4×4 k-mesh) on 4 vCPUs (AMD EPYC).", "HSE06 single point, 3 runs: from 14 s (12 atoms, 4×4×4 k-mesh) to 1.7 min (48 atoms, 6 k-points, cell with vacuum) on 16 vCPUs (AMD EPYC), summing to 3.6 min.", "Together these used 11 vCPU-hours.", "These runs were for 3 cuts of its faces together."]}}